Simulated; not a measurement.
{"formula": "MgCdGe2As4", "space_group": "I-4", "property": "self-trapping of a carrier as a small polaron", "of": {"carrier": "hole"}, "method": {"name": "r²SCAN+rVV10 supercell at one k-point, searched from several distortions in PBEsol, with the carrier's self-interaction avoided by taking its energy from an orbital of the distorted, neutral cell and its forces from a run with a twentieth of it", "program": "VASP 6.6.1, with our DFT code for the permittivities", "known_error": "In 34 cases in oxides and halides, of which only three were free holes, it agreed with measurement on whether a carrier traps itself."}, "notes": ["A starting distortion around a single atom was calculated for As, and for no other element.", "Only a few of the crystal's bonds and sites were distorted, so a trap elsewhere isn't ruled out."], "caution": "The crystal's structure or ground state is in some doubt; see the notes after the results.", "values": {"trapping_energy_eV": 0.0}, "structure": {"cell": {"a": 5.949, "c": 11.142}, "sites": [["Mg", "2a", 0, 0, 0], ["Cd", "2c", 0, 0.5, 0.25], ["Ge", "2b", 0, 0, 0.5], ["Ge", "2d", 0, 0.5, 0.75], ["As", "8g", 0.2232, 0.2532, 0.6232]], "relaxed_in": "r²SCAN+rVV10", "starting_structure": "a calculated one from the Open Quantum Materials Database"}, "ground_state": {"method": "r²SCAN+rVV10", "program": "our DFT code", "energy_above_hull_meV_per_atom": 6, "magnetic_order": "none"}, "notes_on_the_results": {"notes": ["The supercell has 48 atoms, and its images lie 10.9 Å apart. In that cell, at one mean-value k-point, away from Γ, VASP relaxed one starting distortion with PBEsol, in which it never bound the hole, and then that one with r²SCAN+rVV10. In r²SCAN+rVV10, at that k-point, the undistorted cell's highest filled orbital is 77% on As, 12% on Ge and 9% on Cd, counting only what lies within spheres about the atoms.", "No self-trapped hole was found. From the likeliest starting structure it spread too far to count as localised in both functionals, even when the forces that it exerts on the atoms were artificially increased. So the trapping energy is given as 0. A large polaron, wider than the cell, isn't ruled out.", "The remaining notes are on the crystal's structure and ground state.", "At its size, the gap in r²SCAN+rVV10 is typically 20 to 40% too narrow, by our tests, and can be under half the real one."]}, "run_times": {"this_property": ["Our DFT code, r²SCAN single point, 2 runs (8 atoms): 10 s (4×4×4 k-mesh) and 13 s (200 k-points) on 4 vCPUs.", "Our DFT code, r²SCAN single point with band energies, 2 runs (8 atoms, 128 k-points): 9 s (bands at 3 k-points) and 23 s (bands at 97 k-points) on 4 vCPUs.", "Our DFT code, r²SCAN DFPT Γ-point phonons, permittivity and Born charges with their ground state (8 atoms, 200 k-points, further k-points of its own for the field's response): 2.7 min on 16 vCPUs (AMD EPYC)."]}}